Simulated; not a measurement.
{"formula": "Ca2CeHfP4", "space_group": "P2/m", "property": "refractive index and optical absorption", "method": {"name": "r²SCAN by independent particles, moved to HSE06's gap, without excitons, local fields, phonons or spin–orbit coupling", "program": "dft", "known_error": "In our tests on 54 crystals with direct gaps over 1.2 eV, it missed the refractive index measured below the gap by 3% on average, while Abbe numbers were about a quarter too high, and absorption near the edge was often only half the measured."}, "notes": ["r²SCAN misplaces the f levels of Ce, so the transitions from or to them are unreliable.", "The onsets share the error of HSE06's gap. In our three tests on gaps that end in an empty f level, HSE06 without spin–orbit coupling lay 0 to 1.1 eV above the measured optical gap.", "The remaining notes are on the crystal's structure and ground state.", "r²SCAN leaves the 4f electron of trivalent Ce at the Fermi level, which can make an insulator a metal. A partly filled 4f shell has several states in r²SCAN, and a calculation can end in one that is up to 0.1 eV per atom above the lowest."], "caution": "The crystal's structure or ground state is in some doubt; see the notes after the results.", "values": {"refractive_index_at_long_wavelengths": 4.02, "electronic_permittivity": 16.2, "refractive_index_at_589_nm": 3.27, "refractive_index_at_589_nm_by_polarisation": {"along a": 3.25, "along b": 3.46, "perpendicular to the ab plane": 3.16}, "birefringence_at_long_wavelengths": 0.561, "birefringence_at_589_nm": 0.306, "abbe_number": null, "onset_of_direct_absorption_at_1_per_μm_eV": 0.81, "onset_above_band_gap_eV": 0.38, "onset_of_direct_absorption_at_10_per_μm_eV": 1.18, "direct_absorption_at_589_nm_per_μm": 43, "efficiency_of_an_ideal_solar_cell_0.5_μm_thick_by_direct_absorption_percent": 10.0}, "structure": {"cell": {"a": 6.907, "b": 3.987, "c": 7.004, "beta": 108.99}, "sites": [["Ca", "1a", 0, 0, 0], ["Ca", "1e", 0.5, 0.5, 0], ["Ce", "1f", 0, 0.5, 0.5], ["Hf", "1g", 0.5, 0, 0.5], ["P", "2m", 0.2574, 0, 0.7286], ["P", "2n", 0.2708, 0.5, 0.2767]], "relaxed_in": "r²SCAN", "starting_structure": "a calculated one from the Alexandria database"}, "ground_state": {"method": "r²SCAN", "program": "dft", "energy_above_hull_meV_per_atom": 20, "magnetic_order": "none"}, "notes_on_the_results": {"notes": ["Every transition is moved up by 0.10 eV, which makes the least direct gap 0.44 eV, as in HSE06. That is also its band gap.", "The transition across r²SCAN's least direct gap, at Γ, is weak: its Kane energy 2|p|²/m is 0.25 eV, as a mean over polarisations. That is summed over the 2 transitions within about 0.03 eV of the lowest. The first transition at that point whose mean Kane energy is 1 eV or more lies 0.72 eV higher.", "Direct absorption that is under 1 per μm, but can still matter in a thick piece, begins at the least direct gap of 0.44 eV.", "Some polarisation reaches 1 per μm at 0.63 eV, and at 1.01 eV all of them do, a spread of 0.37 eV. The first polarisation lies along b and the last at 5° from c, 90° apart.", "Up to 7 eV, the mean ε₂, smoothed by 0.1 eV, has peaks of 19 at 1.7 eV and 9.6 at 5.7 eV.", "Light of 589 nm lies above the direct gap, so the index there is the real part of a complex one, which we haven't tested and which can change fast with the wavelength. The mean index doesn't rise from 656 nm to 486, where it is 3.47 and 2.88, so it has no Abbe number.", "Sunlight (AM1.5G) offers 66.8 mA/cm² above the band gap of 0.44 eV, of which a film 500 nm thick on a mirror, with no reflection at its front, absorbs 58.9. With only the radiative loss of a perfect absorber with that gap, a film's efficiency would be 10.0%.", "The remaining notes are on the crystal's structure and ground state.", "In r²SCAN, a gap as narrow as this crystal's is often half the real one, or less.", "Its Ce comes out tetravalent, with no moment, which is doubtful in a compound without N, O, F or Cl: in our tests Ce was trivalent in all 30 such compounds that had a gap and a measured structure, though most of their formulas ask for that. So the real crystal, if it exists, may have moments on Ce, and then a narrower gap or none, whatever the method's usual error."]}, "run_times": {"this_property": ["HSE06 single point with band energies (8 atoms, 80 k-points, bands at 6 k-points): 2.0 min on 16 vCPUs (Intel Xeon).", "r²SCAN single point with independent-particle optics (8 atoms, 180 k-points, 101 bands, k·p interpolation between the k-points): 73 s on 4 vCPUs (Intel Xeon).", "r²SCAN single point with independent-particle optics (8 atoms, 180 k-points, 1 k-point for the optics, 38 empty bands): 50 s on 4 vCPUs (Intel Xeon).", "Together these used 40 vCPU-minutes."]}}